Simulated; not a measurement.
{"formula": "K2Cd3Br8", "space_group": "C2/m", "property": "electric field gradients and quadrupole couplings", "method": {"name": "r²SCAN+rVV10", "program": "dft", "known_error": "In our tests on 74 crystals, 83 quadrupole couplings of various elements lay typically 10% from the measured ones, and within 25% four times in five, though small ones can be far off."}, "notes": ["The gradients are for atoms at rest. Vzz is the tensor's principal value of largest size. A coupling is the size of eQVzz/h, for the isotope's tabulated quadrupole moment Q (Stone, IAEA, INDC(NDS)-0833, 2021). A site's number counts its element's sites in the structure's order.", "The remaining notes are on the crystal's structure and ground state.", "The gap of a halide in r²SCAN+rVV10 is typically 25 to 35% too narrow, by our tests."], "caution": "Some of these results are doubtful; see the notes after them.", "structure": {"cell": {"a": 15.673, "b": 8.107, "c": 7.072, "beta": 107.77}, "sites": [["K", "4i", 0.2611, 0, 0.833], ["Cd", "2a", 0, 0, 0], ["Cd", "4h", 0, 0.2597, 0.5], ["Br", "4i", 0.104, 0, 0.4042], ["Br", "4i", 0.3864, 0, 0.5503], ["Br", "8j", 0.1019, 0.2377, 0.8957]], "relaxed_in": "r²SCAN+rVV10", "starting_structure": "a calculated one from the Alexandria database"}, "values": {"sites": {"K": {"Vzz_1e21_V_per_m2": -1.36, "asymmetry": 0.15, "isotope": "39K", "quadrupole_coupling_size_MHz": 1.98, "highest_NQR_line_MHz": 0.995}, "Cd1": {"Vzz_1e21_V_per_m2": 4.77, "asymmetry": 0.12}, "Cd2": {"Vzz_1e21_V_per_m2": -1.01, "asymmetry": 0.95}, "Br1": {"Vzz_1e21_V_per_m2": -4.09, "asymmetry": 0.11, "Vzz_axis": "at 63° to its shortest bond (to Cd)", "isotope": "79Br", "quadrupole_coupling_size_MHz": 30.5, "highest_NQR_line_MHz": 15.3}, "Br2": {"Vzz_1e21_V_per_m2": -19.5, "asymmetry": 0.23, "Vzz_axis": "at 90° to its shortest bond (to Cd)", "isotope": "79Br", "quadrupole_coupling_size_MHz": 145, "highest_NQR_line_MHz": 73.4}, "Br3": {"Vzz_1e21_V_per_m2": -16.6, "asymmetry": 0.27, "Vzz_axis": "at 87° to its shortest bond (to Cd)", "isotope": "79Br", "quadrupole_coupling_size_MHz": 124, "highest_NQR_line_MHz": 62.7}}}, "ground_state": {"method": "r²SCAN+rVV10", "program": "dft", "energy_above_hull_meV_per_atom": 34, "magnetic_order": "none"}, "notes_on_the_results": {"notes": ["By Löwdin's projections, Br1's p orbital along the axis of Vzz holds 1.90 electrons, and the two across it 1.88 each on average; Br2's p orbital along the axis of Vzz holds 1.97 electrons, and the two across it 1.85 each on average; Br3's p orbital along the axis of Vzz holds 1.96 electrons, and the two across it 1.86 each on average. These counts move charge from anions to cations, so they compare only between sites with like neighbours, and to about 0.03 electron. In our tests an imbalance of under 0.2 electron followed the gradient poorly.", "Where the asymmetry is near 1, Vzz's sign and axis say little."]}, "run_times": {"this_property": ["r²SCAN+rVV10 single point with electric field gradients (13 atoms, 100 k-points): 15 s on 16 vCPUs (Intel Xeon).", "r²SCAN+rVV10 single point (13 atoms, 100 k-points): 8 s on 16 vCPUs (AMD EPYC).", "Together these used 6.1 vCPU-minutes."]}}